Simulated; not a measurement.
{"formula": "NpO2Br2", "space_group": "I4/mmm", "property": "refractive index and optical absorption", "method": {"name": "r²SCAN+rVV10 by independent particles, moved to HSE06's gap, without excitons, local fields, phonons or spin–orbit coupling", "program": "dft", "known_error": "In our test on PbTe, whose gap spin–orbit coupling nearly closes, this method falsely made it a solar cell of 28% efficiency."}, "notes": ["Spin–orbit coupling, which is left out, splits a partly filled f shell, and may change the gap and this spectrum markedly.", "The onsets share the error of HSE06's gap. We have no test on such magnets, and in our tests on four magnetic dioxides of actinides HSE06 missed the measured gap by 0.3 eV on average.", "The remaining notes are on the crystal's structure and ground state.", "A partly filled 5f shell has several states in r²SCAN, and a calculation can end in one that is up to 0.1 eV per atom above the lowest, with another gap and another ranking of the magnetic orders.", "The ground state's moments on neptunium are the spins alone, without the orbital moments that spin–orbit coupling brings. The real moments on neptunium, and their order, may be quite different, or they may vanish.", "r²SCAN puts the filled 5f levels of neptunium too high and the empty ones too low, so the real gap may be much wider than r²SCAN's, as it was by 1.5 to 2 eV in our tests of three dioxides.", "With spin–orbit coupling a gap in r²SCAN+rVV10 is usually too narrow, so it needn't be nearer the real one than the gap without.", "r²SCAN+rVV10 can choose the wrong magnetic order, or give one to a crystal that really has none."], "caution": "Some of these results are doubtful; see the notes after them.", "structure": {"cell": {"a": 4.066, "c": 15.565}, "sites": [["Np", "2a", 0, 0, 0], ["O", "4c", 0, 0.5, 0], ["Br", "4e", 0, 0, 0.1691]], "relaxed_in": "r²SCAN+rVV10", "starting_structure": "a guess, made by putting other elements into another crystal's structure, and relaxing or resizing it with learned potentials"}, "values": {"refractive_index_at_long_wavelengths": 2.36, "electronic_permittivity": 5.58, "refractive_index_at_589_nm": 2.88, "refractive_index_at_589_nm_by_polarisation": {"across c": 2.46, "along c": 3.58}, "birefringence_at_long_wavelengths": 0.554, "birefringence_at_589_nm": 1.125, "abbe_number": null, "onset_of_direct_absorption_at_1_per_μm_eV": 2.27, "onset_above_band_gap_eV": 0.37, "onset_of_direct_absorption_at_10_per_μm_eV": 2.36, "direct_absorption_at_589_nm_per_μm": 0.059, "efficiency_of_an_ideal_solar_cell_0.5_μm_thick_by_direct_absorption_percent": 14.6}, "ground_state": {"method": "r²SCAN+rVV10", "program": "dft", "energy_above_hull_meV_per_atom": 126, "magnetic_order": "antiferromagnetic"}, "notes_on_the_results": {"notes": ["Spin–orbit coupling takes much of r²SCAN+rVV10's gap, so this spectrum, which lacks it, may be far from the real one.", "Every transition is moved up by 0.79 eV, which makes the least direct gap 1.93 eV, as in HSE06. The band gap in HSE06 is 1.90 eV, and without phonons nothing is absorbed between the two.", "The transition across r²SCAN+rVV10's least direct gap is forbidden or nearly so: its Kane energy 2|p|²/m is under 0.01 eV. The first transition at that point whose mean Kane energy is 1 eV or more lies 1.34 eV higher.", "Direct absorption that is under 1 per μm, but can still matter in a thick piece, begins at the least direct gap of 1.93 eV.", "The polarisations' onsets lie close together: their spread, from where one reaches 1 per μm to where all do, is 0.01 eV.", "Up to 9 eV, the mean ε₂, smoothed by 0.1 eV, has peaks of 7.4 at 2.7 eV, 6.6 at 4.4 eV and 3.9 at 5.9 eV.", "Light of 589 nm lies above the direct gap, so the index there is the real part of a complex one, which we haven't tested and which can change fast with the wavelength. The mean index rises by 0.6251 from 656 to 486 nm, for an Abbe number of 3.0, which doesn't count, since the crystal absorbs at or near those wavelengths.", "Sunlight (AM1.5G) offers 17.0 mA/cm² above the band gap of 1.90 eV, of which a film 500 nm thick on a mirror, with no reflection at its front, absorbs 10.0. With only the radiative loss of a perfect absorber with that gap, a film's efficiency would be 14.6%.", "In a magnet one shift for all transitions is crude, and those within an ion's own shell, which colour many such crystals, are missing. Local fields would lower the index and the absorption most for light polarised perpendicular to its layers. In our tests on four layered semiconductors, that index less the one within the layers was 0.2 to 0.6 too high, so a large birefringence may be half the real one, and a small one many times too small or of the wrong sign. With Np, spin–orbit coupling could lower the edge by anything from almost nothing to about 1.2 eV, and no value from this spectrum is corrected for that. If p, d or f levels of Np form a band edge, spin–orbit coupling mixes them, which can brighten a weak or forbidden transition, though not one that parity forbids. r²SCAN+rVV10 misplaces the f levels of Np, so the transitions from or to them are unreliable."]}, "run_times": {"this_property": ["HSE06 single point with band energies, 2 runs (10 atoms, 36 k-points, bands at 5 k-points, spin-polarised): 2.4 to 4.9 min each on 16 vCPUs (Intel Xeon).", "PBEsol+U single point, 2 runs (10 atoms, 15 k-points, spin-polarised): 13 s each on 4 vCPUs (Intel Xeon).", "PBEsol+U search for the lowest filling of the orbitals (10 atoms, 15 k-points, spin-polarised, light settings): 7 s on 4 vCPUs (Intel Xeon).", "r²SCAN+rVV10 single point with independent-particle optics, 2 runs (10 atoms, 200 k-points, spin-polarised): 22 s (1 k-point for the optics, 40 empty bands) and 5.5 min (71 empty bands, k·p interpolation between the k-points) on 16 vCPUs (Intel Xeon).", "Together these used 3.6 vCPU-hours."]}}